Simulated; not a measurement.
{"formula": "C18H48GeSi3Sn", "space_group": "R3", "property": "refractive index and optical absorption", "method": {"name": "r²SCAN+rVV10 by independent particles, moved to HSE06's gap, without excitons, local fields, phonons or spin–orbit coupling", "program": "dft", "known_error": "In our tests on three crystals of molecules or rare-gas atoms the refractive index was 6 to 9% too high, partly because their relaxed cells are denser than the measured ones."}, "notes": ["The onsets rest on HSE06's gap, which is too narrow in such crystals, and leave out excitons, which lower a real edge and so take back much of that error, or reverse it. In our two tests, that gap lay 0.3 and 0.4 eV above the measured edge of absorption.", "The remaining notes are on the crystal's structure and ground state.", "In a crystal of molecules, the gap in r²SCAN+rVV10 was typically 35 to 45% narrower than by G₀W₀ in our tests."], "caution": "Some of these results are doubtful; see the notes after them.", "values": {"refractive_index_at_long_wavelengths": 1.68, "electronic_permittivity": 2.82, "refractive_index_at_589_nm": 1.71, "refractive_index_at_589_nm_by_polarisation": {"across c": 1.7, "along c": 1.72}, "birefringence_at_long_wavelengths": 0.011, "birefringence_at_589_nm": 0.014, "abbe_number": 33, "onset_of_direct_absorption_at_1_per_μm_eV": 5.65, "onset_above_band_gap_eV": 0.17, "onset_of_direct_absorption_at_10_per_μm_eV": 5.9, "direct_absorption_at_589_nm_per_μm": 0, "efficiency_of_an_ideal_solar_cell_0.5_μm_thick_by_direct_absorption_percent": 0.0}, "structure": {"cell": {"a": 14.443, "c": 10.913}, "sites": [["Sn", "3a", 0, 0, -0.0003], ["Ge", "3a", 0, 0, 0.2386], ["Si", "9b", 0.0562, 0.8822, 0.3167], ["C", "9b", 0.0228, 0.1523, 0.9297], ["C", "9b", 0.0235, 0.8596, 0.4846], ["C", "9b", 0.0549, 0.1702, 0.795], ["C", "9b", 0.0583, 0.2629, 0.296], ["C", "9b", 0.0941, 0.6793, 0.9056], ["C", "9b", 0.1758, 0.4305, 0.6181], ["H", "9b", -0.0048, 0.1062, 0.7373], ["H", "9b", -0.0105, 0.4371, 0.9948], ["H", "9b", 0.01, 0.7535, 0.1425], ["H", "9b", 0.0098, 0.6947, 0.2845], ["H", "9b", 0.0404, 0.268, 0.1997], ["H", "9b", 0.0434, 0.8683, 0.7778], ["H", "9b", 0.0532, 0.9348, 0.5343], ["H", "9b", 0.0599, 0.8164, 0.5255], ["H", "9b", 0.0616, 0.2451, 0.7622], ["H", "9b", 0.0877, 0.2145, 0.9847], ["H", "9b", 0.0994, 0.4168, 0.0146], ["H", "9b", 0.0998, 0.3636, 0.5854], ["H", "9b", 0.1439, 0.7662, 0.9101], ["H", "9b", 0.1879, 0.125, 0.4995], ["H", "9b", 0.1838, 0.4168, 0.7149], ["H", "9b", 0.1865, 0.7602, 0.5691]], "relaxed_in": "r²SCAN+rVV10", "starting_structure": "a measured one from the Crystallography Open Database"}, "ground_state": {"method": "r²SCAN+rVV10", "program": "dft", "energy_above_hull_meV_per_atom": 72, "magnetic_order": "none"}, "notes_on_the_results": {"notes": ["Every transition is moved up by 0.81 eV, which makes the least direct gap 5.58 eV, as in HSE06. The band gap in HSE06 is 5.48 eV, and without phonons nothing is absorbed between the two.", "The transition across r²SCAN+rVV10's least direct gap, at Γ, is weak: its Kane energy 2|p|²/m is 0.32 eV, as a mean over polarisations (0.49 across c and 0.00 along c). That is summed over the 2 transitions within about 0.03 eV of the lowest. The first transition at that point whose mean Kane energy is 1 eV or more lies 0.72 eV higher.", "The polarisations' onsets lie close together: their spread, from where one reaches 1 per μm to where all do, is 0.07 eV.", "Up to 13 eV, the mean ε₂, smoothed by 0.1 eV, has peaks of 4.4 at 6.2 eV, 3.7 at 6.7 eV, 1.9 at 9.2 eV and 3.2 at 11.4 eV.", "Spin–orbit coupling, which is left out, narrows the least direct gap by 0.06 eV, and may move the onsets by as much."]}, "run_times": {"this_property": ["HSE06 single point (71 atoms, 2×2×2 k-mesh): 22 s on 16 vCPUs (Intel Xeon).", "r²SCAN+rVV10 single point with independent-particle optics (71 atoms, 3×3×3 k-mesh, 244 bands, k·p interpolation between the k-points): 54 s on 16 vCPUs (Intel Xeon).", "r²SCAN+rVV10 single point with independent-particle optics (71 atoms, 3×3×3 k-mesh, 1 k-point for the optics, 112 empty bands): 32 s on 16 vCPUs (Intel Xeon).", "Together these used 29 vCPU-minutes."]}}